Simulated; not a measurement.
{"formula": "Ba2TaVO6", "space_group": "I4/mmm", "property": "orbital make-up of the electronic states", "method": {"name": "r²SCAN+U (U = 1 eV on V), with Löwdin's projections of the states", "program": "our DFT code", "known_error": "In our tests on eleven compounds of Cr to Ni, VASP's U, which acts on other orbitals than our DFT code's, gave the d states 1 to 9 points more of the valence edge, in one made the lowest empty state another band's, and moved the d states' centre up by up to 0.4 eV and the anion's p down by up to 0.6 in the five where those were compared, while another choice of orbitals often changes a share by 10 to 60% of itself."}, "notes": ["Our DFT code projects the states on free atoms' orbitals, made orthogonal by Löwdin's method, and our own script averages over energy, so counts and shares are approximate.", "A shell's centre is the mean energy of the middle 80% of its filled states, over all its element's atoms, and its marks are the means around their 10% and 90% points. Its count includes its share of the bonds, so a formally empty shell has one too.", "What a shell has below the lowest energy that is counted, as in the 2s bands of N, O and F, is left out, so its count can be short.", "Energies are from the valence-band top, and states are counted down to −12 eV, or −17 for Ba 5p. A shell may have gaps between its marks, so its centre is a mean and needn't be a level. Weight in a distant band can pull a mark far out, and the centre too.", "The U lowers the filled states of the shell that it acts on and raises the empty ones, so these figures depend on its size.", "The shares of the highest filled and the lowest empty state are means over any states that are degenerate with them. Those within 0.3 eV can differ, since a flatter band nearby can outweigh that state.", "The rest of the states lies in shells that aren't named, such as most elements' outer s, or in no orbital, as between the atoms. Most metals' empty p shells aren't projected on, so their neighbours' counts and shares take in part of that weight.", "The empty d shell of Ba is projected on for the shares, and not for the counts.", "The d shell of Ba is wide enough to take in part of the neighbours' states, so its weight in the filled states can be too high.", "These states are calculated without spin–orbit coupling, which would split Ba 5p and Ta 5d.", "The remaining notes are on the crystal's structure and ground state.", "In our tests on oxides, the gap in r²SCAN with a U missed measured ones by 0.5 eV on average, and was about as often too wide as too narrow.", "r²SCAN+U can choose the wrong magnetic order, or give one to a crystal that really has none.", "With a U, an order of the d orbitals can distort a crystal far more than it really does."], "caution": "The crystal's structure or ground state is in some doubt; see the notes after the results.", "values": {"filled_shells": {"Ba 5p": {"electrons_per_atom": 5.9, "centre_eV": -11.62, "lower_mark_eV": -12.0, "upper_mark_eV": -9.9}, "Ta 5d": {"electrons_per_atom": 2.4, "centre_eV": -4.81, "lower_mark_eV": -6.3, "upper_mark_eV": -3.4}, "V 3d": {"electrons_per_atom": 3.1, "centre_eV": -2.18, "lower_mark_eV": -5.3, "upper_mark_eV": -0.1}, "O 2p": {"electrons_per_atom": 5.1, "centre_eV": -3.47, "lower_mark_eV": -5.6, "upper_mark_eV": -1.9}}, "shares_within_0.3_eV_of_the_valence_band_top_percent": {"V 3d": 70, "O 2p": 23, "Ta 5d": 3, "Ba 5d": 2, "the rest": 1}, "shares_within_0.3_eV_of_the_conduction_band_bottom_percent": {"V 3d": 73, "Ta 5d": 20, "O 2p": 4, "Ba 5d": 2, "the rest": 1}, "shares_of_the_highest_filled_state_percent": {"V 3d": 71, "O 2p": 24, "Ba 5d": 3, "the rest": 1}, "shares_of_the_lowest_empty_state_percent": {"V 3d": 73, "Ta 5d": 24, "Ba 5d": 3}}, "structure": {"cell": {"a": 5.687, "c": 8.227}, "sites": [["Ba", "4d", 0, 0.5, 0.25], ["Ta", "2a", 0, 0, 0], ["V", "2b", 0, 0, 0.5], ["O", "4e", 0, 0, 0.2422], ["O", "8h", 0.2492, 0.2492, 0]], "relaxed_in": "r²SCAN+U (U = 1 eV on V)", "starting_structure": "a calculated one from the Alexandria database"}, "ground_state": {"method": "r²SCAN+U", "program": "our DFT code", "energy_above_hull_meV_per_atom": 0, "magnetic_order": "antiferromagnetic"}, "notes_on_the_results": {"notes": ["The highest energy at which Ba 5p holds most of the states is −11.30 eV, and the next band begins 4.85 eV above that.", "The remaining notes are on the crystal's structure and ground state.", "The crystal's relaxation began in space group Fm-3m with 10 atoms in the primitive cell, and didn't keep that symmetry.", "The lowest calculated mixture of competing phases rests on the fitted energy of V, with which that metal's compounds are usually off by 0.1 eV for each of its atoms, and seldom by over 0.3. Alloys and other metal-rich compounds of V are left out in r²SCAN+U, and one of them might lower the mixture.", "Against the structure on which the magnetic orders were first compared, the lowest one's relaxation strains the crystal by up to 1.6%.", "The electrons with a U may settle in several states, and this is the lowest that a search found in this cell."]}, "run_times": {"this_property": ["Our DFT code, r²SCAN+U single point with density of states, 2 runs (20 atoms, 100 k-points, 700-point k-mesh for the density of states, spin-polarised): 47 s each on 16 vCPUs (AMD EPYC).", "Of these, the runs added for the analysis of the shells (methods run: r²SCAN+U) used 13 vCPU-minutes.", "Of these, the runs added for the analysis of the band edges (methods run: r²SCAN+U) used 13 vCPU-minutes.", "A calculation may also rest on runs that weren't added for it."]}}